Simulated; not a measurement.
{"formula": "BaCu3Al2", "space_group": "Cmcm", "property": "electric field gradients and quadrupole couplings", "method": {"name": "r²SCAN", "program": "dft", "known_error": "In our tests on 74 crystals, 83 quadrupole couplings of various elements lay typically 10% from the measured ones, and within 25% four times in five, though small ones can be far off."}, "notes": ["The gradients are for atoms at rest. Vzz is the tensor's principal value of largest size. A coupling is the size of eQVzz/h, for the isotope's tabulated quadrupole moment Q (Stone, IAEA, INDC(NDS)-0833, 2021). A site's number counts its element's sites in the structure's order."], "caution": "Some of these results are doubtful; see the notes after them.", "values": {"sites": {"Ba": {"Vzz_1e21_V_per_m2": -11.7, "asymmetry": 0.11, "isotope": "137Ba", "quadrupole_coupling_size_MHz": 67.0, "highest_NQR_line_MHz": 33.6}, "Cu1": {"Vzz_1e21_V_per_m2": 2.74, "asymmetry": 0.7, "Vzz_axis": "along b", "isotope": "63Cu", "quadrupole_coupling_size_MHz": 14.6, "highest_NQR_line_MHz": 7.88}, "Cu2": {"Vzz_1e21_V_per_m2": 4.11, "asymmetry": 0.39, "Vzz_axis": "at 89° to its shortest bond (to Al)", "isotope": "63Cu", "quadrupole_coupling_size_MHz": 21.9, "highest_NQR_line_MHz": 11.2}, "Al": {"Vzz_1e21_V_per_m2": -0.78, "asymmetry": 0.32, "isotope": "27Al", "quadrupole_coupling_size_MHz": 2.76, "highest_NQR_line_MHz": 0.813}}}, "structure": {"cell": {"a": 10.572, "b": 8.066, "c": 5.275}, "sites": [["Ba", "4c", 0, 0.1675, 0.25], ["Cu", "4c", 0, 0.5762, 0.25], ["Cu", "8g", 0.2025, 0.7682, 0.25], ["Al", "8e", 0.3033, 0, 0]], "relaxed_in": "r²SCAN", "starting_structure": "a calculated one from the Alexandria database"}, "ground_state": {"method": "r²SCAN", "program": "dft", "energy_above_hull_meV_per_atom": 4, "magnetic_order": "none"}, "notes_on_the_results": {"notes": ["By Löwdin's projections, Cu1's d orbitals hold 9.74 electrons, and dxy + dx²−y² − (dxz + dyz)/2 − dz² is −0.05, with z along the axis of Vzz; Cu2's d orbitals hold 9.74 electrons, and dxy + dx²−y² − (dxz + dyz)/2 − dz² is −0.06, with z along the axis of Vzz. These counts move charge from anions to cations, so they compare only between sites with like neighbours, and to about 0.03 electron. A positive imbalance makes Vzz more positive, but uneven p orbitals, which aren't counted, often outweigh it.", "At Ba and Al, a coarser mesh of k-points may change the gradient by up to a quarter, or by 0.04 × 10²¹ V/m² where it is small."]}, "run_times": {"this_property": ["r²SCAN single point with electric field gradients (12 atoms, 900 k-points): 18 s on 16 vCPUs (AMD EPYC).", "r²SCAN single point with electric field gradients (12 atoms, 384 k-points): 33 s on 4 vCPUs (AMD EPYC).", "r²SCAN single point (12 atoms, 384 k-points): 44 s on 4 vCPUs (AMD EPYC).", "Together these used 9.9 vCPU-minutes."]}}